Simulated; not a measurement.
{"subject": "Diffusion of one Ir adatom at a B step (with a triangular microfacet), with Ag in every second site of its edge, of Ir(111)", "series": ["Ir adatoms at a B step (with a triangular microfacet) of Ir(111), with a solute in its edge, in which the solute changes"], "substrate": "The cell has Ag₂Ir₉₄ and one adatom, in 10.84 × 12.72 Å at 90°, and is 24.9 Å high. It was cut from the fcc crystal (a = 3.834 Å in r²SCAN+rVV10), with close-packed rows along x, and its lowest 48 atoms are held. The slab is the vicinal (3 3 2) face, whose straight steps have no kinks and lie only five or six rows apart. The added element's arrangement is a chosen model, and wasn't compared with others, such as mixed, clustered or misfitted ones. The clean slab was relaxed in each semilocal method, also from one random shake, which found nothing lower by over 0.02 eV. No other reconstruction was tried, whatever the real face does.", "method": {"r²SCAN+rVV10": "Plane-wave PAW in the DFT code, with a cutoff of 570 eV (the middle of a smooth one), 3 × 3 k-points centred on Γ, Gaussian smearing of 0.15 eV extrapolated to zero, and a dipole correction. Spin is collinear, with a free moment. Each site and saddle is converged to 0.03 eV/Å on DFT's own forces, and each saddle's DFT curvature along its path is negative or nearly zero, unless a doubt says otherwise. Forces had an SCF tolerance of 1e-6 eV an atom, which is looser than the default. Each energy had the default, and the program's search for lower electronic states.", "PBEsol": "Converged in the same way at its own lattice constant (-0.1%), with a cutoff of 420 eV. Its points began at r²SCAN+rVV10's, and it had no search of its own for other sites or paths.", "RPBE": "Converged in the same way at its own lattice constant (+1.4%), with a cutoff of 420 eV. Its points began at r²SCAN+rVV10's, and it had no search of its own for other sites or paths.", "search": "The learned potential PET-MAD-S v1.6.0, corrected to this case's 45 r²SCAN+rVV10 points, proposed the structures. From 23 unlike places it found 8 sites and traced 8 paths between sites, and 3 exchanges with one surface atom, of which DFT followed the lowest if it came within about 0.6 eV of the hops. Every energy here is DFT's, but which sites a saddle joins, and the stability of each point in other directions, rest on that corrected potential.", "left_out": "The energies have no zero-point or thermal part, and no spin–orbit coupling. The cell is neutral, and the surface has no defects but those named."}, "known_errors": ["Against 5 measured barriers along steps, r²SCAN+rVV10's median error is 35% (0.27 eV), and against 10 measured Ehrlich–Schwoebel barriers it is 0.15 eV (120% of their mean size), with 0.68 eV the worst. PBEsol's are 39% and 136%, and RPBE's 30% and 98%. Always guessing the median measured value would err by 18% and 0.05 eV (44%), so both miss our marks. It was noticed afterwards that one measured descent probably counts from a trap at the step's brink. Counted so, r²SCAN+rVV10's median error falls to 0.10 eV (85%), which still misses. Real steps have kinks, at which descent can be easier. On flat faces, mostly of metals, r²SCAN+rVV10's barriers have a median error of 26% against 87 measurements, which misses our mark of 20%.", "Against 26 measured adsorption energies of metal atoms, nearly all on metals, r²SCAN+rVV10's median error is 26% (0.53 eV; always guessing the measured median gives 15%), and it binds too strongly in 21. That misses our mark of 10%.", "A harder search from other starts, begun on another potential, was made for 7 random cases of this sort (1 slower one had not ended, and may do worse). It changed none of 27 barriers by over 0.03 eV, and 1 more had a value in only one of the searches. Rearranged structures are only met by chance, and it met one over 0.1 eV below the usual search's lowest in none of those cases.", "In 4 random cases at steps, one more layer with a finer k-mesh and more vacuum changed barriers by a mean of 0.02 eV (4% of their mean size) and at most 0.05 eV, and adsorption energies by a mean of 0.01 eV (1% or less of their mean size) and at most 0.01 eV. It changed one case's Ehrlich–Schwoebel barriers by more, from +0.09 to -0.06 eV by a hop, and from -0.07 to -0.16 by exchange. Wider terraces weren't tried. "], "meanings": "An adsorption energy is from the clean slab and the free atom, and is negative where the atom binds. The terrace's hop runs along the step, between the first and second rows behind the edge's own. A barrier for descending counts from the lowest site at the brink, or from the terrace's if the brink has none. An Ehrlich–Schwoebel barrier is the descent's saddle less that of the terrace's hop. In an exchange the adatom takes the place of an atom of the edge, and pushes it out to the step's foot. Exchange on the terrace and along the foot isn't covered, though on some (100) faces it is the terrace's easier move.", "doubts": ["Some of these results are doubtful; see the notes after them."], "energies_eV": {"barrier for hopping along the step's foot": {"r²SCAN+rVV10": 0.664, "PBEsol": 0.68, "RPBE": 0.511}, "barrier for descending by a hop": {"r²SCAN+rVV10": 1.664, "PBEsol": 1.699, "RPBE": 1.49}, "Ehrlich–Schwoebel barrier, by a hop": {"r²SCAN+rVV10": 0.879, "PBEsol": 0.855, "RPBE": 0.681}, "barrier for descending by exchange": {"r²SCAN+rVV10": 0.495, "PBEsol": 0.569, "RPBE": 0.552}, "Ehrlich–Schwoebel barrier, by exchange": {"r²SCAN+rVV10": -0.29, "PBEsol": -0.275, "RPBE": -0.258}, "energy at the step's foot, from the terrace": {"r²SCAN+rVV10": -0.944, "PBEsol": -1.041, "RPBE": -0.745}, "adsorption energy at the step's foot": {"r²SCAN+rVV10": -6.465, "PBEsol": -7.201, "RPBE": -5.545}, "adsorption energy in the rearranged structure": {"r²SCAN+rVV10": -7.825}}, "agreement_between_methods": ["The barrier for hopping along the step's foot spans 0.169 eV among these 3 methods, or 27% of their mean size.", "The adsorption energy at the step's foot spans 1.656 eV among these 3 methods, or 26% of their mean size.", "Of descent by a hop and descent by exchange, descent by exchange is lower in r²SCAN+rVV10, PBEsol and RPBE.", "They agree on the sign of each energy that more than one of them gives."], "rates_per_second": {"about": "At 25, 100, 250 and 400 °C, for crossing one copy of that saddle from the site that its barrier counts from, by transition-state theory with no tunnelling or recrossing. Every method takes r²SCAN+rVV10's prefactors, which treat the adatom alone, on a held slab, as a quantum harmonic oscillator. The prefactors haven't been checked against measurements, and an error of 0.1 eV in a barrier changes a rate 49-fold at 25 °C and 5.6-fold at 400 °C.", "hopping on the terrace": {"prefactor": "2.5e12, 2.5e12, 2.5e12, 2.5e12 (from vibrations of 2.4, 2.9 and 4.9 THz at the site, and 2.8 and 5.0 THz across the saddle)", "r²SCAN+rVV10": "8.5e3, 4.3e5, 3.7e7, 4.4e8", "PBEsol": "1.8e4, 7.9e5, 5.8e7, 6.2e8", "RPBE": "3.2e4, 1.2e6, 7.9e7, 7.9e8", "fastest_over_slowest": "3.8, 2.9, 2.1, 1.8"}, "hopping along the step's foot": {"prefactor": "1.8e12, 1.8e12, 1.8e12, 1.8e12 (from vibrations of 2.2, 3.5 and 4.5 THz at the site, and 3.8 and 4.9 THz across the saddle)", "r²SCAN+rVV10": "1.1e1, 2.0e3, 7.3e5, 2.0e7", "PBEsol": "5.8e0, 1.2e3, 5.1e5, 1.5e7", "RPBE": "4.2e3, 2.3e5, 2.2e7, 2.7e8", "fastest_over_slowest": "7.2e2, 1.9e2, 42, 18"}, "descending by a hop": {"prefactor": "3.0e12, 3.0e12, 3.0e12, 3.0e12 (from vibrations of 2.4, 2.6 and 5.2 THz at the site, and 2.1 and 5.3 THz across the saddle)", "r²SCAN+rVV10": "2.2e-16, 1.0e-10, 2.8e-4, 1.0e0", "PBEsol": "5.8e-17, 3.4e-11, 1.3e-4, 5.7e-1", "RPBE": "2.0e-13, 2.3e-8, 1.3e-2, 2.1e1", "fastest_over_slowest": "3.4e3, 6.6e2, 1.0e2, 37"}, "descending by exchange": {"prefactor": "2.5e12, 2.5e12, 2.5e12, 2.5e12 (assumed to be that for hopping on the terrace, so these rates may be tenfold off or more)", "r²SCAN+rVV10": "1.1e4, 5.1e5, 4.2e7, 4.9e8", "PBEsol": "6.0e2, 5.1e4, 8.2e6, 1.4e8", "RPBE": "1.2e3, 8.7e4, 1.2e7, 1.8e8", "fastest_over_slowest": "18, 10, 5.2, 3.6"}}, "sites_and_saddles_in_r²SCAN+rVV10": {"terrace site": {"nearest_neighbours_A": "2 Ir at 2.43, 1 Ir at 2.48", "distance_beyond_the_edge's_row_A": -2.93, "height_over_the_edge's_row_A": 1.95, "most_displaced_atom_of_the_slab": "Ir, by 0.16 Å", "adatom's_Bader_charge_e": -0.08, "adatom's_Hirshfeld_moment_muB": 1.1, "cell's_moment_muB": 3.19, "change_in_the_work_function_eV": -0.36, "atoms_around_the_adatom_A": "Ir 0.00 0.00 0.00; Ir 1.47 1.02 -1.64; Ir -1.48 1.02 -1.64; Ir 0.00 -1.37 -2.07; Ag 0.00 3.39 -1.10; Ir 2.75 -1.29 -2.15; Ir -2.75 -1.29 -2.15"}, "saddle on the terrace": {"nearest_neighbours_A": "1 Ir at 2.41, 1 Ir at 2.42", "distance_beyond_the_edge's_row_A": -3.35, "height_over_the_edge's_row_A": 2.0, "most_displaced_atom_of_the_slab": "Ir, by 0.12 Å", "adatom's_Bader_charge_e": -0.05, "adatom's_Hirshfeld_moment_muB": 1.25, "cell's_moment_muB": 2.01, "change_in_the_work_function_eV": -0.36, "adatom's_rough_share_of_the_motion_along_the_path": 0.93, "atoms_around_the_adatom_A": "Ir 0.00 0.00 0.00; Ir -0.72 1.52 -1.74; Ir 0.74 -0.92 -2.11; Ir 1.98 1.39 -1.68; Ir -2.03 -0.84 -2.06; Ir 0.67 3.70 -1.38; Ir 3.42 -0.84 -2.12; Ir -3.44 1.42 -1.74; Ir -0.70 -3.18 -2.52"}, "site at the brink": {"energy_over_the_terrace_site_eV": -0.284, "nearest_neighbours_A": "2 Ir at 2.46, 1 Ir at 2.47", "distance_beyond_the_edge's_row_A": -1.47, "height_over_the_edge's_row_A": 1.95, "most_displaced_atom_of_the_slab": "Ir, by 0.11 Å", "adatom's_Bader_charge_e": -0.12, "adatom's_Hirshfeld_moment_muB": 0.55, "cell's_moment_muB": 0.78, "change_in_the_work_function_eV": -0.36, "atoms_around_the_adatom_A": "Ir 0.00 0.00 0.00; Ir 1.41 -0.48 -1.95; Ir -1.41 -0.48 -1.95; Ir 0.00 1.82 -1.67; Ag 2.72 1.96 -1.32; Ag -2.72 1.96 -1.32; Ir 0.00 -2.74 -2.40; Ir 0.00 0.78 -4.02"}, "saddle of the descent by a hop": {"energy_over_the_terrace_site_eV": 1.38, "nearest_neighbours_A": "1 Ir at 2.24, 1 Ag at 2.67", "distance_beyond_the_edge's_row_A": 1.23, "height_over_the_edge's_row_A": 1.8, "most_displaced_atom_of_the_slab": "Ag, by 0.15 Å", "adatom's_Bader_charge_e": -0.19, "adatom's_Hirshfeld_moment_muB": 0.26, "cell's_moment_muB": 0.33, "change_in_the_work_function_eV": -0.13, "adatom's_rough_share_of_the_motion_along_the_path": 1.0, "atoms_around_the_adatom_A": "Ir 0.00 0.00 0.00; Ir 0.75 -0.86 -1.93; Ag -2.05 -0.71 -1.56; Ag 3.47 -0.75 -1.65; Ir -0.60 0.41 -3.89; Ir -0.59 -3.15 -2.34"}, "saddle of the descent by exchange": {"energy_over_the_terrace_site_eV": 0.211, "nearest_neighbours_A": "1 Ir at 2.37, 2 Ir at 2.44", "distance_beyond_the_edge's_row_A": -0.97, "height_over_the_edge's_row_A": 1.5, "most_displaced_atom_of_the_slab": "Ir, by 0.77 Å", "adatom's_Bader_charge_e": -0.15, "adatom's_Hirshfeld_moment_muB": 0.91, "cell's_moment_muB": 2.26, "change_in_the_work_function_eV": -0.13, "adatom's_rough_share_of_the_motion_along_the_path": 0.34, "atoms_around_the_adatom_A": "Ir 0.00 0.00 0.00; Ir 0.00 1.98 -1.29; Ir 1.47 -1.11 -1.60; Ir -1.47 -1.11 -1.60; Ag -2.70 1.37 -0.95; Ag 2.70 1.38 -0.95; Ir 0.00 0.21 -3.51; Ir 0.00 -3.32 -2.04"}, "site at the step's foot": {"energy_over_the_terrace_site_eV": -0.944, "nearest_neighbours_A": "1 Ir at 2.46, 1 Ir at 2.50, 1 Ir at 2.55, 1 Ir at 2.76, 1 Ag at 2.83", "distance_beyond_the_edge's_row_A": 2.38, "height_over_the_edge's_row_A": -0.06, "most_displaced_atom_of_the_slab": "Ag, by 0.12 Å", "adatom's_Bader_charge_e": -0.1, "adatom's_Hirshfeld_moment_muB": 0.23, "cell's_moment_muB": 1.0, "change_in_the_work_function_eV": -0.05, "atoms_around_the_adatom_A": "Ir 0.00 0.00 0.00; Ir 1.09 1.29 -1.79; Ir 0.96 -2.28 -0.34; Ir -0.32 -1.07 -2.29; Ir -1.66 1.22 -1.84; Ag -1.74 -2.23 0.04; Ir 2.43 -1.05 -2.28; Ir -0.30 3.58 -1.47; Ir -3.05 -1.05 -2.25"}, "saddle along the step's foot": {"energy_over_the_terrace_site_eV": -0.28, "nearest_neighbours_A": "1 Ir at 2.44, 1 Ir at 2.53, 1 Ir at 2.56, 1 Ag at 2.64, 1 Ir at 2.86", "distance_beyond_the_edge's_row_A": 1.87, "height_over_the_edge's_row_A": -0.09, "most_displaced_atom_of_the_slab": "Ag, by 1.10 Å, with its neighbours 1 Ir at 2.64, 1 Ir at 2.70, 1 Ir at 2.78, 1 Ir at 2.81, 1 Ir at 2.88 Å", "adatom's_Bader_charge_e": -0.1, "adatom's_Hirshfeld_moment_muB": 0.0, "change_in_the_work_function_eV": -0.08, "adatom's_rough_share_of_the_motion_along_the_path": 0.71, "atoms_around_the_adatom_A": "Ir 0.00 0.00 0.00; Ir -0.77 -0.57 -2.25; Ir -1.83 -1.74 -0.22; Ir 0.62 1.79 -1.73; Ag 0.72 -2.35 0.97; Ir 1.95 -0.54 -2.02; Ir -2.09 1.77 -1.74; Ir 3.23 -1.87 -0.20; Ir 0.63 -2.90 -2.56; Ir -3.45 -0.54 -2.13; Ir 3.34 1.79 -1.77"}, "rearranged structure": {"energy_over_the_terrace_site_eV": -2.303, "nearest_neighbours_A": "1 Ir at 2.60, 1 Ir at 2.62, 3 Ir at 2.64, 1 Ir at 2.67, 1 Ir at 2.70, 1 Ag at 2.84", "distance_beyond_the_edge's_row_A": 0.0, "height_over_the_edge's_row_A": 0.02, "most_displaced_atom_of_the_slab": "Ag, by 2.67 Å, with its neighbours 1 Ir at 2.76, 1 Ir at 2.80, 2 Ir at 2.81, 1 Ir at 2.84 Å", "adatom's_Bader_charge_e": -0.1, "adatom's_Hirshfeld_moment_muB": 0.0, "change_in_the_work_function_eV": -0.07, "atoms_around_the_adatom_A": "Ir 0.00 0.00 0.00; Ir 0.00 -1.05 -2.38; Ir -2.62 0.01 -0.02; Ir -1.35 -2.24 -0.36; Ir 2.64 0.01 0.00; Ir 1.36 -2.23 -0.36; Ir -1.36 1.34 -1.87; Ir 1.36 1.30 -1.94; Ag 1.35 2.43 0.58; Ir -2.72 -1.04 -2.36; Ir 2.73 -1.04 -2.36; Ir -0.01 3.63 -1.56"}}, "clean_surface": {"work_function_eV": {"r²SCAN+rVV10": 5.27, "PBEsol": 5.29, "RPBE": 5.0}}, "free_atom": {"moment_muB": {"r²SCAN+rVV10": 3.0, "PBEsol": 3.0, "RPBE": 3.0}}, "notes_on_the_results": {"doubts": ["The search met a structure in which the atom has gone beneath the surface, or displaced or reacted with its atoms, and which is 1.36 eV lower in r²SCAN+rVV10. So any barriers are those of a metastable adatom, and the barrier to that structure, which wasn't calculated, may be lower."]}, "run_times": ["r²SCAN+rVV10 relaxation of a bulk metal in the DFT code (1 atoms): 12 s on 8 vCPUs (AMD EPYC).", "r²SCAN+rVV10 relaxation of a clean slab (96 atoms): 4,523 s on 16 vCPUs (Intel Xeon).", "search for sites and paths on the learned potential PET-MAD-S v1.6.0 (97 atoms): 594 s on 8 vCPUs (AMD EPYC).", "r²SCAN+rVV10 single points that steer the search in the DFT code, 9 runs (97 atoms): 519 to 2,322 s each on 16 vCPUs (AMD EPYC, Intel Xeon).", "search for sites and paths on the learned potential PET-MAD-S v1.6.0, corrected to the DFT points so far, 4 runs (97 atoms): 239 to 1,018 s each on 8 vCPUs (AMD EPYC, Intel Xeon).", "r²SCAN+rVV10 points that settle a minimum, and its search for lower states, in the DFT code, 4 runs (97 atoms): 2,268 to 6,948 s each on 16 vCPUs (Intel Xeon, Intel Xeon Platinum 8375C).", "convergence of a site or saddle in the DFT code, with no result as it ran out of memory, 6 runs: 1,102 to 3,961 s each on 16 vCPUs (AMD EPYC, Intel Xeon, Intel Xeon Platinum 8488C).", "r²SCAN+rVV10 points that settle a saddle, and its search for lower states, in the DFT code, 6 runs (97 atoms): 1,545 to 7,170 s each on 32 vCPUs (AMD EPYC, Intel Xeon).", "r²SCAN+rVV10 single point of a clean slab, with the search for lower states, in the DFT code (96 atoms): 3,967 s on 16 vCPUs (Intel Xeon).", "r²SCAN+rVV10 states of a free atom in the DFT code (1 atoms): 242 s on 8 vCPUs (AMD EPYC).", "r²SCAN+rVV10 single points for the adatom's vibrations in the DFT code, 6 runs (97 atoms): 621 to 4,496 s each on 16 vCPUs (AMD EPYC, Intel Xeon).", "PBEsol relaxation of a bulk metal in the DFT code (1 atoms): 8 s on 8 vCPUs (AMD EPYC).", "PBEsol relaxation of a clean slab, 2 runs (96 atoms): 93 to 812 s each on 16 vCPUs (AMD EPYC, Intel Xeon).", "PBEsol single point of a clean slab, with the search for lower states, in the DFT code (96 atoms): 462 s on 16 vCPUs (AMD EPYC).", "PBEsol states of a free atom in the DFT code (1 atoms): 30 s on 8 vCPUs (AMD EPYC).", "PBEsol points that settle a minimum, and its search for lower states, in the DFT code, 3 runs (97 atoms): 754 to 1,687 s each on 16 vCPUs (AMD EPYC, Intel Xeon, Intel Xeon 6975P-C).", "PBEsol points that settle a saddle, and its search for lower states, in the DFT code, 6 runs (97 atoms): 764 to 1,320 s each on 16 vCPUs (AMD EPYC, Intel Xeon).", "RPBE relaxation of a bulk metal in the DFT code (1 atoms): 9 s on 8 vCPUs (AMD EPYC).", "RPBE relaxation of a clean slab, 2 runs (96 atoms): 85 to 393 s each on 16 vCPUs (AMD EPYC).", "RPBE single point of a clean slab, with the search for lower states, in the DFT code (96 atoms): 851 s on 16 vCPUs (Intel Xeon).", "RPBE states of a free atom in the DFT code (1 atoms): 49 s on 8 vCPUs (AMD EPYC).", "RPBE points that settle a minimum, and its search for lower states, in the DFT code, 3 runs (97 atoms): 606 to 1,031 s each on 16 vCPUs (AMD EPYC, Intel Xeon).", "RPBE points that settle a saddle, and its search for lower states, in the DFT code, 6 runs (97 atoms): 801 to 2,824 s each on 16 vCPUs (AMD EPYC, AMD EPYC 9755, Intel Xeon)."]}